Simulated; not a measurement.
{"material": "amorphous Al₀.₇P₀.₃O₁.₈ on InAs", "family": "amorphous insulators on silicon, germanium and other cubic channels", "design": {"channel": "InAs", "host": "Al", "guest": "P", "share": 0.3, "nitrogen": 0}, "what": "one periodic stack of amorphous Al₀.₇P₀.₃O₁.₈ and InAs(001), with two interfaces", "formula": "Al45In48As40O127P19", "method": "A stack is periodic, with two abrupt interfaces on InAs(001), and has no native oxide, interlayer, hydrogen or fixed charge. Both of the channel's faces end in In. The insulator has just enough extra anions to take the electrons of the faces' cut bonds. The insulator was melted and quenched between the faces by the learned potential PET-MAD, with every mass set to 25 u, under restraints that keep the channel whole, its back bonds free of anions, the anions apart and the film unpolarised. Then r²SCAN relaxed it for up to about eight steps at one k-point, with the channel's inner planes held, and lined up the two sides by the potentials at their atoms. The insulator's edges are medians over 6 cells of the glass alone, which PET-MAD quenched and r²SCAN relaxed. They are from PBE0 with 1/ε∞ of exact exchange, in one snapshot of PET-MAD's zero-point and 300 K vibrations. The channel's edges are HSE06's at r²SCAN's lattice, with the valence edge raised as spin–orbit coupling raises r²SCAN's. The code is our DFT code, but for the channel's lattice and spin–orbit shift and the glass's ε∞, which are VASP's.", "check_against_measurements": {"summary": "This method failed its check, against internal photoemission from one group on 12 channels and photoemission from seven groups on silicon. Between channels, a change in the insulator's conduction edge over the channel's valence edge was 0.68 eV off (root mean square), where 0.5 was allowed and predicting no change gives 0.70. A change of insulator was 0.69 eV off for electrons, against 0.64, and 0.87 for holes, against 0.92. Without silica, both were about twice as far off as predicting no change. Against internal photoemission, the conduction edges of insulators other than silica lay 0.5 eV too low on silicon, on average, and 0.5 eV too high on germanium. Barriers for holes were 0.7 eV too high on average, and Al₂O₃'s and HfO₂'s on silicon 0.9 to 2.3 eV too high. Nine of the alloy channels weren't compared, SiGe among them. The channel's gap, which the barrier for electrons subtracts, is unchecked, as are the density, the permittivity and the bonds.", "properties": {}}, "caveats": ["The potential feels no long-range field, and it sets where the ions near the interface end up, and so the interface's dipole. Melting eight pairs again in r²SCAN moved their mean barriers by up to 0.7 eV, and the standard errors leave that out.", "A stack has a gap if r²SCAN gives it over 0.3 eV at its one k-point. The others are averaged in, and the mean is unsound if they are the majority.", "By our own rule, a cell is partly crystallised if its cations' strongest Bragg peak is over half a perfect crystal's. Glassy ones have 0.15 to 0.4 of it, and some lie between.", "The hybrid's gaps of these glasses can miss those of real films by about 2 eV either way. Silica's is 9.9 eV against a measured 8.9 (Afanas'ev and Stesmans, 2000)."], "against_photoemission": "This very pair wasn't compared. In the check's Al₂O₃ on InAs, the insulator's conduction edge over the channel's valence edge is 0.26 eV above one group's measured value, and the barrier for holes is 0.80 eV above what follows from that group's gap of the insulator. This design may miss by another amount.", "this_stack": {"electron_barrier_ev": 4.269, "hole_barrier_ev": 4.089, "r2scan_gap_at_one_k_point_ev": 0.857}, "mean_of_all_stacks": {"electron_barrier_ev": 4.582, "hole_barrier_ev": 3.776, "percent_with_a_gap": 80.0}, "partly_crystallised": false, "strongest_bragg_peak_of_the_cations": 0.136, "mean_atom_of_the_channel_faces": {"bonds_to_insulator_anions": 2.375, "bonds_to_insulator_cations": 0.375, "bonds_along_the_face": 0.125, "share_with_under_four_bonds": 0.125}, "largest_force_left_ev_angstrom": 0.043, "quench_ps": 13.8, "structure_from_learned_potential": {"lattice_angstrom": [[12.219, 0.0, 0.0], [0.0, 12.219, 0.0], [0.0, 0.0, 34.313]], "sites_fractional": [["In", 0.0022, 0.0377, 0.4449], ["In", 0.2631, 0.2463, 0.4529], ["In", 0.9949, 0.4982, 0.4271], ["In", 0.204, 0.7649, 0.4527], ["In", 0.5247, 0.04, 0.4504], ["In", 0.7884, 0.2054, 0.4561], ["In", 0.4847, 0.4795, 0.4363], ["In", 0.7381, 0.7625, 0.452], ["As", 0.1402, 0.3676, 0.4007], ["As", 0.3811, 0.1305, 0.4018], ["As", 0.1038, 0.8813, 0.3998], ["As", 0.3526, 0.6315, 0.4049], ["As", 0.6403, 0.366, 0.4032], ["As", 0.8757, 0.1297, 0.3938], ["As", 0.6234, 0.8884, 0.4038], ["As", 0.8601, 0.6382, 0.3993], ["In", 0.0076, 0.2567, 0.354], ["In", 0.2519, 0.9986, 0.3591], ["In", 0.9973, 0.7492, 0.3547], ["In", 0.2528, 0.5039, 0.3554], ["In", 0.507, 0.2559, 0.3575], ["In", 0.7463, 0.9971, 0.3548], ["In", 0.4941, 0.7504, 0.36], ["In", 0.7422, 0.4961, 0.3561], ["As", 0.125, 0.125, 0.3116], ["As", 0.375, 0.375, 0.3116], ["As", 0.125, 0.625, 0.3116], ["As", 0.375, 0.875, 0.3116], ["As", 0.625, 0.125, 0.3116], ["As", 0.875, 0.375, 0.3116], ["As", 0.625, 0.625, 0.3116], ["As", 0.875, 0.875, 0.3116], ["In", 0.0, 0.0, 0.2671], ["In", 0.25, 0.25, 0.2671], ["In", 0.0, 0.5, 0.2671], ["In", 0.25, 0.75, 0.2671], ["In", 0.5, 0.0, 0.2671], ["In", 0.75, 0.25, 0.2671], ["In", 0.5, 0.5, 0.2671], ["In", 0.75, 0.75, 0.2671], ["As", 0.125, 0.375, 0.2226], ["As", 0.375, 0.125, 0.2226], ["As", 0.125, 0.875, 0.2226], ["As", 0.375, 0.625, 0.2226], ["As", 0.625, 0.375, 0.2226], ["As", 0.875, 0.125, 0.2226], ["As", 0.625, 0.875, 0.2226], ["As", 0.875, 0.625, 0.2226], ["In", 0.0, 0.25, 0.178], ["In", 0.25, 0.0, 0.178], ["In", 0.0, 0.75, 0.178], ["In", 0.25, 0.5, 0.178], ["In", 0.5, 0.25, 0.178], ["In", 0.75, 0.0, 0.178], ["In", 0.5, 0.75, 0.178], ["In", 0.75, 0.5, 0.178], ["As", 0.125, 0.125, 0.1335], ["As", 0.375, 0.375, 0.1335], ["As", 0.125, 0.625, 0.1335], ["As", 0.375, 0.875, 0.1335], ["As", 0.625, 0.125, 0.1335], ["As", 0.875, 0.375, 0.1335], ["As", 0.625, 0.625, 0.1335], ["As", 0.875, 0.875, 0.1335], ["In", 0.9886, 0.0112, 0.0891], ["In", 0.2489, 0.2505, 0.0909], ["In", 0.9964, 0.4985, 0.0867], ["In", 0.2435, 0.7551, 0.0911], ["In", 0.5021, 0.0002, 0.0916], ["In", 0.7537, 0.2553, 0.0876], ["In", 0.4987, 0.502, 0.091], ["In", 0.756, 0.7497, 0.0892], ["As", 0.1324, 0.3748, 0.0437], ["As", 0.3686, 0.117, 0.0509], ["As", 0.1123, 0.8761, 0.0477], ["As", 0.3722, 0.6297, 0.05], ["As", 0.6268, 0.3905, 0.0437], ["As", 0.8868, 0.1455, 0.0412], ["As", 0.6391, 0.8885, 0.048], ["As", 0.8758, 0.6316, 0.037], ["In", 0.0471, 0.2389, 0.9929], ["In", 0.2518, 0.9794, 0.0051], ["In", 0.0295, 0.7399, 0.996], ["In", 0.2595, 0.5036, 0.003], ["In", 0.4817, 0.2593, 0.0118], ["In", 0.736, 0.0371, 0.003], ["In", 0.4911, 0.7734, 0.0144], ["In", 0.6952, 0.5636, 0.0022], ["O", 0.8443, 0.3568, 0.4769], ["O", 0.575, 0.6489, 0.7967], ["O", 0.8374, 0.4445, 0.8175], ["Al", 0.6313, 0.7006, 0.573], ["O", 0.3603, 0.2827, 0.653], ["P", 0.5418, 0.4494, 0.8831], ["Al", 0.036, 0.2187, 0.8396], ["O", 0.9098, 0.3814, 0.6777], ["O", 0.2872, 0.127, 0.5106], ["O", 0.261, 0.2756, 0.9271], ["O", 0.0762, 0.9513, 0.8788], ["Al", 0.3832, 0.8838, 0.5967], ["Al", 0.1094, 0.8492, 0.9137], ["O", 0.7963, 0.7738, 0.9448], ["O", 0.4268, 0.9187, 0.9042], ["O", 0.9995, 0.4861, 0.4877], ["Al", 0.3561, 0.9105, 0.807], ["O", 0.6076, 0.651, 0.4557], ["O", 0.6816, 0.8954, 0.494], ["P", 0.294, 0.1648, 0.7497], ["O", 0.8209, 0.2722, 0.9284], ["O", 0.6936, 0.2612, 0.5546], ["Al", 0.7605, 0.9433, 0.6025], ["O", 0.5302, 0.0482, 0.6667], ["Al", 0.0978, 0.8717, 0.5385], ["O", 0.0688, 0.9746, 0.6297], ["P", 0.6854, 0.943, 0.5339], ["Al", 0.4001, 0.0873, 0.5421], ["O", 0.6314, 0.1673, 0.4737], ["O", 0.5107, 0.1673, 0.8353], ["P", 0.9234, 0.2745, 0.6518], ["O", 0.8902, 0.1508, 0.5723], ["O", 0.3766, 0.1231, 0.72], ["O", 0.2093, 0.8926, 0.9484], ["Al", 0.9875, 0.2572, 0.5697], ["P", 0.5241, 0.6669, 0.4894], ["O", 0.9607, 0.6276, 0.5503], ["P", 0.5522, 0.9079, 0.904], ["P", 0.9531, 0.4524, 0.7139], ["O", 0.4092, 0.1511, 0.9532], ["P", 0.8473, 0.6388, 0.5338], ["O", 0.8298, 0.7221, 0.6892], ["O", 0.6296, 0.839, 0.7819], ["Al", 0.3984, 0.3387, 0.5149], ["Al", 0.5496, 0.0829, 0.6173], ["O", 0.7345, 0.2125, 0.8528], ["O", 0.6464, 0.3998, 0.9004], ["O", 0.8326, 0.9289, 0.7555], ["O", 0.4411, 0.7578, 0.4778], ["Al", 0.617, 0.9451, 0.6849], ["O", 0.1501, 0.1146, 0.4568], ["O", 0.5301, 0.2281, 0.6173], ["O", 0.2721, 0.5088, 0.939], ["Al", 0.0771, 0.0753, 0.667], ["O", 0.1762, 0.14, 0.6394], ["O", 0.9754, 0.2879, 0.8804], ["O", 0.5379, 0.261, 0.6899], ["Al", 0.2142, 0.2234, 0.5435], ["O", 0.1817, 0.5512, 0.5565], ["O", 0.9902, 0.9375, 0.5652], ["O", 0.3734, 0.7121, 0.9364], ["O", 0.856, 0.4482, 0.7426], ["O", 0.253, 0.3278, 0.5113], ["Al", 0.2627, 0.2356, 0.6203], ["Al", 0.5262, 0.1283, 0.7143], ["O", 0.0472, 0.7873, 0.6625], ["O", 0.4453, 0.0197, 0.7904], ["O", 0.2901, 0.629, 0.7559], ["O", 0.4637, 0.7597, 0.7484], ["O", 0.8081, 0.2534, 0.6367], ["O", 0.0823, 0.1728, 0.5479], ["O", 0.5487, 0.1809, 0.7631], ["Al", 0.9477, 0.9655, 0.854], ["Al", 0.2344, 0.6465, 0.9344], ["O", 0.5446, 0.4506, 0.8391], ["Al", 0.3991, 0.5228, 0.6643], ["P", 0.3268, 0.5108, 0.7508], ["O", 0.2944, 0.143, 0.5814], ["O", 0.4547, 0.0139, 0.5874], ["O", 0.8636, 0.9153, 0.8929], ["P", 0.7924, 0.3972, 0.7818], ["O", 0.5864, 0.7092, 0.5244], ["O", 0.2238, 0.0762, 0.7674], ["O", 0.5816, 0.7874, 0.907], ["Al", 0.0033, 0.8527, 0.6097], ["O", 0.93, 0.1044, 0.8333], ["O", 0.4005, 0.4186, 0.5578], ["O", 0.608, 0.1488, 0.9884], ["O", 0.629, 0.0154, 0.7286], ["O", 0.9712, 0.1772, 0.6752], ["O", 0.5316, 0.5654, 0.8991], ["O", 0.4174, 0.344, 0.4649], ["O", 0.5059, 0.419, 0.6434], ["P", 0.5382, 0.7381, 0.6537], ["O", 0.3933, 0.8895, 0.9869], ["O", 0.8914, 0.1028, 0.4903], ["P", 0.8613, 0.8727, 0.9354], ["Al", 0.386, 0.8648, 0.5066], ["P", 0.9404, 0.8804, 0.7713], ["O", 0.6104, 0.1664, 0.905], ["O", 0.0534, 0.2977, 0.7991], ["Al", 0.5157, 0.6759, 0.9289], ["Al", 0.5642, 0.506, 0.7924], ["O", 0.0977, 0.7743, 0.5812], ["O", 0.9277, 0.8667, 0.8158], ["Al", 0.1017, 0.6599, 0.5491], ["O", 0.5659, 0.812, 0.6879], ["Al", 0.6966, 0.9607, 0.7705], ["O", 0.1267, 0.7479, 0.5084], ["O", 0.9949, 0.1643, 0.9405], ["Al", 0.9659, 0.7174, 0.6994], ["Al", 0.3451, 0.856, 0.9396], ["O", 0.4529, 0.8056, 0.8177], ["Al", 0.7094, 0.2719, 0.8977], ["O", 0.4691, 0.5557, 0.494], ["Al", 0.7749, 0.782, 0.6509], ["O", 0.8019, 0.9696, 0.5498], ["Al", 0.763, 0.1941, 0.5907], ["O", 0.4645, 0.7955, 0.6252], ["Al", 0.3223, 0.7582, 0.7366], ["O", 0.5585, 0.5875, 0.5866], ["P", 0.9478, 0.2725, 0.9233], ["P", 0.5312, 0.7623, 0.786], ["O", 0.1543, 0.1569, 0.8505], ["O", 0.8149, 0.5174, 0.5191], ["O", 0.1609, 0.7226, 0.9021], ["P", 0.4713, 0.1418, 0.7947], ["Al", 0.6113, 0.1886, 0.5237], ["O", 0.2666, 0.0723, 0.9108], ["O", 0.8403, 0.9717, 0.9622], ["O", 0.6224, 0.0492, 0.5383], ["Al", 0.1791, 0.8627, 0.665], ["Al", 0.1923, 0.026, 0.5996], ["O", 0.9929, 0.3614, 0.9512], ["O", 0.4414, 0.488, 0.7667], ["Al", 0.2639, 0.4597, 0.5769], ["Al", 0.1945, 0.0231, 0.4957], ["Al", 0.8084, 0.1651, 0.8129], ["O", 0.653, 0.8662, 0.5705], ["O", 0.0544, 0.395, 0.7269], ["O", 0.4433, 0.3832, 0.8975], ["P", 0.9029, 0.4273, 0.5065], ["Al", 0.347, 0.389, 0.9345], ["O", 0.2213, 0.2549, 0.7348], ["O", 0.2673, 0.7823, 0.692], ["O", 0.2702, 0.9047, 0.4791], ["O", 0.6733, 0.4316, 0.7719], ["Al", 0.167, 0.9575, 0.7489], ["O", 0.8589, 0.8358, 0.6134], ["O", 0.3319, 0.4855, 0.7062], ["O", 0.7098, 0.0565, 0.8086], ["O", 0.034, 0.9635, 0.7666], ["O", 0.99, 0.8381, 0.9448], ["O", 0.839, 0.7167, 0.4997], ["O", 0.9388, 0.3693, 0.5435], ["O", 0.8052, 0.2706, 0.7774], ["O", 0.2677, 0.9202, 0.6257], ["O", 0.6017, 0.9652, 0.869], ["P", 0.4857, 0.2938, 0.6518], ["O", 0.3741, 0.82, 0.5532], ["Al", 0.1957, 0.0358, 0.867], ["O", 0.3899, 0.3814, 0.9837], ["O", 0.2431, 0.4408, 0.772], ["O", 0.0548, 0.9667, 0.4991], ["Al", 0.6307, 0.1037, 0.8546], ["O", 0.5888, 0.9688, 0.9419], ["O", 0.7232, 0.9185, 0.6535], ["O", 0.9747, 0.7772, 0.7483], ["Al", 0.4724, 0.4873, 0.5937], ["O", 0.4896, 0.6327, 0.6698], ["O", 0.1439, 0.9795, 0.6987], ["O", 0.0003, 0.3046, 0.6186], ["O", 0.2021, 0.9707, 0.5512], ["O", 0.1654, 0.6481, 0.981], ["Al", 0.1378, 0.3446, 0.7643], ["O", 0.7697, 0.6637, 0.567], ["O", 0.4526, 0.9928, 0.5044], ["O", 0.4712, 0.2162, 0.5322], ["O", 0.2088, 0.3298, 0.5875], ["P", 0.2849, 0.1596, 0.9404], ["Al", 0.548, 0.1076, 0.9448], ["O", 0.5723, 0.6545, 0.9762], ["O", 0.2757, 0.9446, 0.844], ["O", 0.2137, 0.1379, 0.9776], ["O", 0.2694, 0.8658, 0.7664], ["O", 0.3609, 0.209, 0.787], ["O", 0.6933, 0.0756, 0.6081], ["O", 0.3415, 0.5175, 0.618], ["Al", 0.939, 0.0456, 0.5356], ["O", 0.9795, 0.5683, 0.7022], ["O", 0.6506, 0.7203, 0.6312]]}, "structure_after_r2scan": {"lattice_angstrom": [[12.219, 0.0, 0.0], [0.0, 12.219, 0.0], [0.0, 0.0, 34.313]], "sites_fractional": [["In", 0.0041, 0.0228, 0.4442], ["In", 0.2621, 0.2334, 0.454], ["In", 0.9952, 0.4881, 0.4275], ["In", 0.2049, 0.7523, 0.4525], ["In", 0.5224, 0.0273, 0.4487], ["In", 0.7914, 0.1865, 0.4563], ["In", 0.4804, 0.4706, 0.4359], ["In", 0.743, 0.7444, 0.4514], ["As", 0.142, 0.3605, 0.4011], ["As", 0.3798, 0.1233, 0.4015], ["As", 0.1065, 0.8717, 0.3998], ["As", 0.3517, 0.626, 0.4049], ["As", 0.6394, 0.3602, 0.4045], ["As", 0.8784, 0.1212, 0.393], ["As", 0.6262, 0.8772, 0.4043], ["As", 0.8621, 0.6279, 0.3987], ["In", 0.0053, 0.2545, 0.3545], ["In", 0.2495, 0.9952, 0.3591], ["In", 0.9948, 0.7455, 0.3545], ["In", 0.2498, 0.5005, 0.3554], ["In", 0.5053, 0.2532, 0.3582], ["In", 0.7429, 0.9932, 0.3551], ["In", 0.4927, 0.7471, 0.3602], ["In", 0.7375, 0.49, 0.3562], ["As", 0.125, 0.125, 0.3116], ["As", 0.375, 0.375, 0.3116], ["As", 0.125, 0.625, 0.3116], ["As", 0.375, 0.875, 0.3116], ["As", 0.625, 0.125, 0.3116], ["As", 0.875, 0.375, 0.3116], ["As", 0.625, 0.625, 0.3116], ["As", 0.875, 0.875, 0.3116], ["In", 0.0, 0.0, 0.2671], ["In", 0.25, 0.25, 0.2671], ["In", 0.0, 0.5, 0.2671], ["In", 0.25, 0.75, 0.2671], ["In", 0.5, 0.0, 0.2671], ["In", 0.75, 0.25, 0.2671], ["In", 0.5, 0.5, 0.2671], ["In", 0.75, 0.75, 0.2671], ["As", 0.125, 0.375, 0.2226], ["As", 0.375, 0.125, 0.2226], ["As", 0.125, 0.875, 0.2226], ["As", 0.375, 0.625, 0.2226], ["As", 0.625, 0.375, 0.2226], ["As", 0.875, 0.125, 0.2226], ["As", 0.625, 0.875, 0.2226], ["As", 0.875, 0.625, 0.2226], ["In", 0.0, 0.25, 0.178], ["In", 0.25, 0.0, 0.178], ["In", 0.0, 0.75, 0.178], ["In", 0.25, 0.5, 0.178], ["In", 0.5, 0.25, 0.178], ["In", 0.75, 0.0, 0.178], ["In", 0.5, 0.75, 0.178], ["In", 0.75, 0.5, 0.178], ["As", 0.125, 0.125, 0.1335], ["As", 0.375, 0.375, 0.1335], ["As", 0.125, 0.625, 0.1335], ["As", 0.375, 0.875, 0.1335], ["As", 0.625, 0.125, 0.1335], ["As", 0.875, 0.375, 0.1335], ["As", 0.625, 0.625, 0.1335], ["As", 0.875, 0.875, 0.1335], ["In", 0.9922, 0.0069, 0.0884], ["In", 0.2524, 0.2467, 0.09], ["In", 0.9994, 0.4947, 0.0862], ["In", 0.2469, 0.7516, 0.0903], ["In", 0.5043, 0.9977, 0.0909], ["In", 0.7566, 0.2519, 0.087], ["In", 0.5025, 0.4984, 0.0902], ["In", 0.7575, 0.7475, 0.0888], ["As", 0.134, 0.3683, 0.042], ["As", 0.3706, 0.1118, 0.0488], ["As", 0.1151, 0.8705, 0.0461], ["As", 0.374, 0.6238, 0.0486], ["As", 0.6315, 0.387, 0.0423], ["As", 0.8903, 0.1407, 0.0398], ["As", 0.6407, 0.8842, 0.0466], ["As", 0.8797, 0.6279, 0.037], ["In", 0.0535, 0.228, 0.9907], ["In", 0.2559, 0.9702, 0.0025], ["In", 0.0348, 0.7297, 0.995], ["In", 0.2646, 0.4945, 0.0012], ["In", 0.4884, 0.2531, 0.0108], ["In", 0.7414, 0.0293, 0.0014], ["In", 0.4954, 0.7655, 0.0129], ["In", 0.702, 0.5595, 0.9999], ["O", 0.8508, 0.34, 0.4742], ["O", 0.5826, 0.6268, 0.7946], ["O", 0.8413, 0.4201, 0.8162], ["Al", 0.6381, 0.6729, 0.5734], ["O", 0.372, 0.256, 0.6541], ["P", 0.5487, 0.435, 0.8823], ["Al", 0.0432, 0.1978, 0.8363], ["O", 0.9157, 0.3574, 0.6761], ["O", 0.2921, 0.1109, 0.5111], ["O", 0.2655, 0.2643, 0.9239], ["O", 0.0793, 0.9363, 0.8769], ["Al", 0.389, 0.8618, 0.5958], ["Al", 0.1118, 0.8354, 0.9121], ["O", 0.7986, 0.7633, 0.9448], ["O", 0.4326, 0.9072, 0.9024], ["O", 0.0064, 0.4647, 0.4877], ["Al", 0.3601, 0.8858, 0.807], ["O", 0.6121, 0.637, 0.4594], ["O", 0.6832, 0.8631, 0.495], ["P", 0.3001, 0.1407, 0.7486], ["O", 0.8307, 0.2565, 0.9246], ["O", 0.7032, 0.2351, 0.5526], ["Al", 0.7657, 0.9175, 0.6021], ["O", 0.5371, 0.0265, 0.6662], ["Al", 0.1015, 0.8511, 0.5386], ["O", 0.074, 0.9535, 0.6285], ["P", 0.6871, 0.9162, 0.534], ["Al", 0.405, 0.0686, 0.5421], ["O", 0.6328, 0.1505, 0.4721], ["O", 0.5135, 0.1447, 0.835], ["P", 0.9299, 0.2505, 0.6503], ["O", 0.8972, 0.1235, 0.5702], ["O", 0.3836, 0.0997, 0.7191], ["O", 0.2132, 0.8816, 0.9456], ["Al", 0.9919, 0.2318, 0.5679], ["P", 0.5219, 0.654, 0.4907], ["O", 0.9693, 0.6061, 0.5498], ["P", 0.5577, 0.8948, 0.9035], ["P", 0.9615, 0.4289, 0.712], ["O", 0.4132, 0.1391, 0.95], ["P", 0.8576, 0.619, 0.5318], ["O", 0.8353, 0.6976, 0.6891], ["O", 0.6356, 0.8174, 0.7816], ["Al", 0.4083, 0.3204, 0.5139], ["Al", 0.5569, 0.0605, 0.6169], ["O", 0.7386, 0.1972, 0.8504], ["O", 0.6539, 0.3854, 0.8991], ["O", 0.8376, 0.9055, 0.7543], ["O", 0.4449, 0.7474, 0.4766], ["Al", 0.6221, 0.923, 0.6846], ["O", 0.1474, 0.1039, 0.4591], ["O", 0.5406, 0.2058, 0.6172], ["O", 0.276, 0.4975, 0.9365], ["Al", 0.0836, 0.0518, 0.6665], ["O", 0.1829, 0.1182, 0.6394], ["O", 0.9874, 0.2674, 0.8776], ["O", 0.5507, 0.2362, 0.6902], ["Al", 0.2253, 0.2094, 0.5452], ["O", 0.1937, 0.5326, 0.5564], ["O", 0.99, 0.9092, 0.5646], ["O", 0.3752, 0.7005, 0.9336], ["O", 0.8667, 0.4254, 0.7415], ["O", 0.2623, 0.3128, 0.5123], ["Al", 0.2723, 0.2133, 0.6215], ["Al", 0.5331, 0.1046, 0.7144], ["O", 0.0531, 0.7649, 0.6621], ["O", 0.4486, 0.9954, 0.7904], ["O", 0.2995, 0.6051, 0.7544], ["O", 0.4714, 0.7391, 0.7472], ["O", 0.815, 0.2284, 0.6349], ["O", 0.0948, 0.1583, 0.5475], ["O", 0.5532, 0.156, 0.7633], ["Al", 0.951, 0.9482, 0.8528], ["Al", 0.2362, 0.6343, 0.9321], ["O", 0.5512, 0.4334, 0.8382], ["Al", 0.4096, 0.4979, 0.6639], ["P", 0.3351, 0.4866, 0.7497], ["O", 0.3034, 0.122, 0.5821], ["O", 0.4626, 0.9917, 0.5868], ["O", 0.8665, 0.8999, 0.8916], ["P", 0.7981, 0.375, 0.7799], ["O", 0.5714, 0.6906, 0.5288], ["O", 0.2298, 0.0515, 0.7654], ["O", 0.5852, 0.7739, 0.9062], ["Al", 0.0088, 0.8294, 0.6098], ["O", 0.9342, 0.0853, 0.8311], ["O", 0.4139, 0.4007, 0.5565], ["O", 0.612, 0.1409, 0.9866], ["O", 0.6344, 0.9917, 0.7284], ["O", 0.9773, 0.1536, 0.6739], ["O", 0.538, 0.5518, 0.8975], ["O", 0.4224, 0.3291, 0.4637], ["O", 0.5155, 0.3941, 0.6443], ["P", 0.5418, 0.715, 0.6519], ["O", 0.3968, 0.8795, 0.9845], ["O", 0.8881, 0.0761, 0.4891], ["P", 0.865, 0.8608, 0.9347], ["Al", 0.3858, 0.852, 0.5053], ["P", 0.9456, 0.858, 0.7704], ["O", 0.618, 0.1518, 0.9036], ["O", 0.0553, 0.2775, 0.7957], ["Al", 0.5173, 0.6623, 0.9273], ["Al", 0.5717, 0.4842, 0.7912], ["O", 0.1061, 0.7531, 0.5815], ["O", 0.9334, 0.847, 0.815], ["Al", 0.111, 0.6396, 0.5492], ["O", 0.562, 0.7942, 0.685], ["Al", 0.7029, 0.9388, 0.7705], ["O", 0.1308, 0.7292, 0.5082], ["O", 0.0022, 0.1483, 0.9387], ["Al", 0.9715, 0.6942, 0.6991], ["Al", 0.3488, 0.8444, 0.9373], ["O", 0.458, 0.7812, 0.8168], ["Al", 0.7164, 0.2572, 0.8955], ["O", 0.4617, 0.5449, 0.4927], ["Al", 0.7808, 0.7587, 0.6512], ["O", 0.8046, 0.9416, 0.5488], ["Al", 0.7705, 0.168, 0.5892], ["O", 0.4684, 0.7623, 0.6208], ["Al", 0.33, 0.7354, 0.7358], ["O", 0.5869, 0.5483, 0.5866], ["P", 0.9575, 0.2556, 0.9204], ["P", 0.5376, 0.7402, 0.7852], ["O", 0.1619, 0.1331, 0.8435], ["O", 0.8221, 0.4967, 0.5187], ["O", 0.1605, 0.7087, 0.9001], ["P", 0.475, 0.1173, 0.7946], ["Al", 0.617, 0.1649, 0.5227], ["O", 0.2705, 0.0623, 0.9073], ["O", 0.8445, 0.962, 0.9603], ["O", 0.6281, 0.0248, 0.5359], ["Al", 0.1867, 0.8387, 0.6643], ["Al", 0.1985, 0.0062, 0.5999], ["O", 0.0031, 0.3461, 0.9474], ["O", 0.4496, 0.4631, 0.7652], ["Al", 0.2779, 0.4414, 0.5762], ["Al", 0.1922, 0.0113, 0.498], ["Al", 0.8129, 0.1463, 0.8112], ["O", 0.6551, 0.8439, 0.5713], ["O", 0.0646, 0.3718, 0.7235], ["O", 0.4506, 0.369, 0.8968], ["P", 0.9084, 0.406, 0.5056], ["Al", 0.3504, 0.3776, 0.9326], ["O", 0.2279, 0.2308, 0.7333], ["O", 0.2758, 0.759, 0.691], ["O", 0.2686, 0.8933, 0.4787], ["O", 0.6806, 0.4123, 0.7692], ["Al", 0.173, 0.9327, 0.7478], ["O", 0.8644, 0.8111, 0.6136], ["O", 0.3398, 0.4606, 0.705], ["O", 0.7154, 0.0369, 0.8077], ["O", 0.0391, 0.9403, 0.7645], ["O", 0.993, 0.8262, 0.9436], ["O", 0.8547, 0.6911, 0.496], ["O", 0.941, 0.343, 0.5417], ["O", 0.8091, 0.2487, 0.7746], ["O", 0.2747, 0.8987, 0.6252], ["O", 0.6098, 0.949, 0.8683], ["P", 0.4968, 0.2689, 0.6525], ["O", 0.3696, 0.8063, 0.5514], ["Al", 0.2007, 0.017, 0.8646], ["O", 0.3928, 0.3705, 0.9817], ["O", 0.2504, 0.4169, 0.7703], ["O", 0.0537, 0.9489, 0.4995], ["Al", 0.6371, 0.0869, 0.854], ["O", 0.5933, 0.957, 0.9411], ["O", 0.7285, 0.8948, 0.6535], ["O", 0.979, 0.7537, 0.7479], ["Al", 0.4878, 0.461, 0.5936], ["O", 0.4985, 0.6088, 0.6689], ["O", 0.1511, 0.955, 0.6974], ["O", 0.0059, 0.2801, 0.6167], ["O", 0.2004, 0.9551, 0.5511], ["O", 0.1694, 0.6375, 0.9791], ["Al", 0.1445, 0.3219, 0.7622], ["O", 0.7766, 0.6516, 0.5628], ["O", 0.4552, 0.9777, 0.5031], ["O", 0.4782, 0.1963, 0.5316], ["O", 0.2257, 0.3117, 0.5889], ["P", 0.2896, 0.1484, 0.9374], ["Al", 0.552, 0.0965, 0.9436], ["O", 0.5725, 0.6441, 0.9748], ["O", 0.2788, 0.9195, 0.8438], ["O", 0.2178, 0.1269, 0.9743], ["O", 0.2752, 0.8415, 0.7657], ["O", 0.3653, 0.185, 0.786], ["O", 0.6999, 0.0507, 0.6068], ["O", 0.357, 0.4977, 0.617], ["Al", 0.9362, 0.0133, 0.5337], ["O", 0.9863, 0.5446, 0.6997], ["O", 0.6561, 0.6986, 0.6306]]}, "definitions": "The barrier for holes is the channel's valence edge less the insulator's, and that for electrons is the insulator's conduction edge less the channel's. By our own rule, the glass's valence edge passes over one filled level for every 20 anions, which in oxides usually puts it 0.2 to 0.7 eV under the highest, and with nitrogen can put it further. Its conduction edge passes over up to as many empty levels that are spread over fewer than ten atoms.", "run_times": ["r²SCAN and HSE06 on the channel's crystal in our DFT code (8 atoms): 52 s on 16 vCPUs (AMD EPYC).", "melt, quench and vibrations of the glass with PET-MAD, 6 runs (112 atoms): 2,508 to 2,716 s each on 4 vCPUs (AMD EPYC).", "r²SCAN relaxation of the glass in our DFT code, 6 runs (112 atoms): 93 to 296 s each on 16 vCPUs (AMD EPYC, Intel Xeon).", "levels of the glass in our DFT code, once with HSE06 and twice with dielectric-dependent PBE0, 6 runs (112 atoms): 156 to 320 s each on 16 vCPUs (AMD EPYC).", "melt and quench of the insulator on the channel with PET-MAD, 10 runs (279 atoms): 1,210 to 2,333 s each on 16 vCPUs (AMD EPYC).", "r²SCAN relaxation of the stack in our DFT code, 10 runs (279 atoms): 258 to 650 s each on 16 vCPUs (AMD EPYC, Intel Xeon)."]}